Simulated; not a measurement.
{"formula": "La2SiO4(CO3)", "space_group": "P-1", "property": "spin–orbit splittings at the band edges", "method": {"name": "r²SCAN with spin–orbit coupling", "program": "dft", "known_error": "In our tests on 11 semiconductors with no atom heavier than tellurium, r²SCAN's split-off energies were typically 5% under the measured ones (in Carrier and Wei, arXiv:cond-mat/0403409), while its gaps are usually too narrow, and its spin splittings have had only one test against measurement (Sakano et al., arXiv:1205.3005)."}, "notes": ["The bands, and so the gap, were made self-consistent with spin–orbit coupling, with no atom moved.", "The crystal has an inversion, which with time reversal keeps every level twofold, so no band's spins are split.", "Coordinates of k are in the reciprocal axes of the conventional cell.", "The remaining notes are on the crystal's structure and ground state.", "The gap in r²SCAN is typically 20 to 30% too narrow, by our tests."], "structure": {"cell": {"a": 6.751, "b": 6.759, "c": 7.028, "alpha": 94.42, "beta": 117.38, "gamma": 90.76}, "sites": [["La", "2i", 0.2177, 0.361, 0.2888], ["La", "2i", 0.2496, 0.0956, 0.7886], ["Si", "2i", 0.2471, 0.8502, 0.2711], ["C", "2i", 0.3155, 0.5969, 0.7666], ["O", "2i", 0.0141, 0.723, 0.1013], ["O", "2i", 0.1628, 0.0181, 0.3987], ["O", "2i", 0.1735, 0.7255, 0.7531], ["O", "2i", 0.2407, 0.4244, 0.6617], ["O", "2i", 0.3647, 0.9706, 0.1539], ["O", "2i", 0.4036, 0.6916, 0.4278], ["O", "2i", 0.475, 0.3613, 0.1201]], "relaxed_in": "r²SCAN", "starting_structure": "a guess, made by putting other elements into another crystal's structure, and relaxing or resizing it with learned potentials"}, "values": {"r²SCAN_gap_without_the_coupling_eV": 4.85, "r²SCAN_gap_with_the_coupling_eV": 4.86, "valence_top_at": "Γ", "conduction_bottom_at": "zone-boundary point k = (0, 0.5, 0)", "valence_spin_splitting_meV": 0, "valence_spin_splitting_coefficient_α_eV_Å": 0, "conduction_spin_splitting_meV": 0, "conduction_spin_splitting_coefficient_α_eV_Å": 0}, "ground_state": {"method": "r²SCAN", "program": "dft", "energy_above_hull_meV_per_atom": 0, "magnetic_order": "none"}, "notes_on_the_results": {"notes": ["Without the coupling, neither edge is a threefold level that lies clear of the other bands, so no split-off energy is given."]}, "run_times": {"this_property": ["r²SCAN+SOC single point with band energies (22 atoms, 48 k-points, with a search for the band edges over many further k-points): 29 s on 16 vCPUs (AMD EPYC)."]}}